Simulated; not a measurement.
{"formula": "Ag2CdSiSe3S", "space_group": "Cm", "property": "self-trapping of a carrier as a small polaron", "of": {"carrier": "electron"}, "method": {"name": "r²SCAN+rVV10 supercell at one k-point, searched from several distortions in PBEsol, with the carrier's self-interaction avoided by taking its energy from an orbital of the distorted, neutral cell and its forces from a run with a twentieth of it", "program": "VASP 6.6.1, with our DFT code for the permittivities", "known_error": "In 34 cases in oxides and halides, of which only three were free holes, it agreed with measurement on whether a carrier traps itself."}, "notes": ["A starting distortion around a single atom was calculated for Cd and Si, and for no other element.", "Only a few of the crystal's bonds and sites were distorted, so a trap elsewhere isn't ruled out.", "The remaining notes are on the crystal's structure and ground state.", "r²SCAN+rVV10 puts Cu's and Ag's filled d levels too high, so such a compound's gap is typically 0.6 to 1.1 eV too narrow, and can close."], "structure": {"cell": {"a": 8.05, "b": 8.149, "c": 7.134, "beta": 123.69}, "sites": [["Ag", "4b", 0, 0.2303, 0], ["Cd", "2a", 0.5122, 0, 0.4839], ["Si", "2a", 1.0114, 0, 0.4836], ["Se", "2a", 0.6703, 0, 0.2408], ["Se", "4b", 0.1157, 0.2221, 0.7178], ["S", "2a", 0.1257, 0, 0.2758]], "relaxed_in": "r²SCAN+rVV10", "starting_structure": "a calculated one from the Open Quantum Materials Database"}, "values": {"trapping_energy_eV": 0.0}, "ground_state": {"method": "r²SCAN+rVV10", "program": "our DFT code", "energy_above_hull_meV_per_atom": 43, "magnetic_order": "none"}, "notes_on_the_results": {"notes": ["The supercell has 48 atoms, and its images lie 10.8 Å apart. In that cell, at one mean-value k-point, away from Γ, VASP relaxed two starting distortions with PBEsol, in which none bound the electron, and then the likeliest of them with r²SCAN+rVV10. In r²SCAN+rVV10, at that k-point, the undistorted cell's lowest empty orbital is 41% on Se, 19% on Cd, 16% on Ag, 14% on Si and 10% on S, counting only what lies within spheres about the atoms, which would miss much of it if it is s-like.", "No self-trapped electron was found. From the likeliest starting structure it spread too far to count as localised in both functionals, even when the forces that it exerts on the atoms were artificially increased. So the trapping energy is given as 0. A large polaron, wider than the cell, isn't ruled out."]}, "run_times": {"this_property": ["Our DFT code, r²SCAN single point, 2 runs (8 atoms): 14 s (60 k-points) and 16 s (200 k-points) on 4 vCPUs.", "Our DFT code, r²SCAN single point with band energies, 2 runs (8 atoms, 128 k-points): 15 s (bands at 10 k-points) and 46 s (bands at 173 k-points) on 4 vCPUs (Intel Xeon).", "Our DFT code, r²SCAN DFPT Γ-point phonons, permittivity and Born charges with their ground state (8 atoms, 128 k-points, 432-point k-mesh for the density and further k-points of its own for the field's response): 2.0 min on 16 vCPUs (AMD EPYC).", "pydefect, finite-size charge corrections: 3 s on 4 vCPUs (AMD EPYC)."]}}